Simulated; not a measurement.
{"formula": "BaCa2Bi2", "space_group": "P-3m1", "property": "electronic permittivity and Born charges", "method": {"name": "HSE06 perturbation theory, with the ions held, on the structure from r²SCAN+rVV10", "program": "dft", "known_error": "In our tests of HSE06 on 19 crystals without moments, the electronic permittivity was typically 2% from the measured one, and at worst 35% too low."}, "notes": ["The indices and the reflectance, at normal incidence, hold well below the gap and above the vibrations, and the polarisability is by Clausius and Mossotti's relation. A single permittivity is a mean over directions, and the single index and the reflectance follow from the mean electronic permittivity. The principal indices are listed lowest first, and the birefringence is their spread.", "Tensors have x along a and y in the plane of a and b, and a Born tensor is that of the atom at its site's listed position, with a row for each direction of the field.", "The structure's stability wasn't tested in HSE06.", "The values leave out spin–orbit coupling.", "The remaining notes are on the crystal's structure and ground state.", "Without spin–orbit coupling, the gap in r²SCAN+rVV10 of a compound of Pb, Bi or Po can be far wider than the real one, as it is in PbTe and Bi₂Te₃.", "With spin–orbit coupling a gap in r²SCAN+rVV10 is usually too narrow, so it needn't be nearer the real one than the gap without."], "caution": "Some of these results are doubtful; see the notes after them.", "values": {"electronic_permittivity": 7.81, "refractive_index": 2.79, "principal_refractive_indices": [2.768, 2.768, 2.845], "birefringence": 0.078, "reflectance_below_the_gap": 0.224, "electronic_polarisability_Å3_per_formula_unit": 33.2, "electronic_permittivity_tensor": [[7.66, 0, 0], [0, 7.66, 0], [0, 0, 8.1]], "born_charges_e": [{"site": "Ba", "mean": 2.45, "tensor": [[2.5, 0, 0], [0, 2.5, 0], [0, 0, 2.34]]}, {"site": "Ca", "mean": 1.71, "tensor": [[1.68, 0, 0], [0, 1.68, 0], [0, 0, 1.78]]}, {"site": "Bi", "mean": -2.94, "tensor": [[-2.93, 0, 0], [0, -2.93, 0], [0, 0, -2.95]]}]}, "structure": {"cell": {"a": 5.243, "c": 8.428}, "sites": [["Ba", "1a", 0, 0, 0], ["Ca", "2d", "1/3", "2/3", 0.3631], ["Bi", "2d", "1/3", "2/3", 0.7525]], "relaxed_in": "r²SCAN+rVV10", "starting_structure": "a calculated one from the Open Quantum Materials Database"}, "ground_state": {"method": "r²SCAN+rVV10", "program": "dft", "energy_above_hull_meV_per_atom": 0, "magnetic_order": "none"}, "notes_on_the_results": {"notes": ["Where the gap without exact exchange is narrow or closed, as it is here, HSE06's electronic permittivity can be far off."]}, "run_times": {"this_property": ["HSE06 single point (5 atoms, 36 k-points): 8 s on 16 vCPUs (AMD EPYC).", "HSE06 DFPT permittivity and Born charges with their ground state (5 atoms, 36 k-points, further k-points of its own for the field's response): 2.2 min on 16 vCPUs (AMD EPYC).", "Together these used 38 vCPU-minutes."]}}